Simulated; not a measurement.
{"formula": "Cu2Cr2O7", "space_group": "Fdd2", "property": "orbital make-up of the electronic states", "method": {"name": "r²SCAN+U (U = 3 eV on Cu and 1 eV on Cr), with Löwdin's projections of the states", "program": "our DFT code", "known_error": "In our tests on eleven compounds of Cr to Ni, VASP's U, which acts on other orbitals than our DFT code's, gave the d states 1 to 9 points more of the valence edge, in one made the lowest empty state another band's, and moved the d states' centre up by up to 0.4 eV and the anion's p down by up to 0.6 in the five where those were compared, while another choice of orbitals often changes a share by 10 to 60% of itself."}, "notes": ["Our DFT code projects the states on free atoms' orbitals, made orthogonal by Löwdin's method, and our own script averages over energy, so counts and shares are approximate.", "A shell's centre is the mean energy of the middle 80% of its filled states, over all its element's atoms, and its marks are the means around their 10% and 90% points. Its count includes its share of the bonds, so a formally empty shell has one too.", "What a shell has below the lowest energy that is counted, as in the 2s bands of N, O and F, is left out, so its count can be short.", "Energies are from the valence-band top, and states are counted down to −12 eV. A shell may have gaps between its marks, so its centre is a mean and needn't be a level. Weight in a distant band can pull a mark far out, and the centre too.", "The U lowers the filled states of the shell that it acts on and raises the empty ones, so these figures depend on its size.", "The shares of the highest filled and the lowest empty state are means over any states that are degenerate with them. Those within 0.3 eV can differ, since a flatter band nearby can outweigh that state.", "The rest of the states lies in shells that aren't named, such as most elements' outer s, or in no orbital, as between the atoms. Most metals' empty p shells aren't projected on, so their neighbours' counts and shares take in part of that weight.", "The remaining notes are on the crystal's structure and ground state.", "In our tests on ten oxides and oxychlorides of divalent Cu, the gap in r²SCAN with a U missed measured ones by 0.4 eV on average, and was from 1.0 too narrow to 0.4 too wide.", "r²SCAN+U can choose the wrong magnetic order, or give one to a crystal that really has none."], "caution": "The crystal's structure or ground state is in some doubt; see the notes after the results.", "structure": {"cell": {"a": 8.2, "b": 20.392, "c": 6.447}, "sites": [["Cu", "16b", 0.1021, 0.0822, 0], ["Cr", "16b", 0.0965, 0.3017, 0.7405], ["O", "8a", 0, 0, 0.405], ["O", "16b", 0.075, 0.3529, 0.5284], ["O", "16b", 0.067, 0.2439, 0.273], ["O", "16b", 0.0822, 0.089, 0.7001]], "relaxed_in": "r²SCAN+U (U = 3 eV on Cu and 1 eV on Cr)", "starting_structure": "a guess, made by putting other elements into another crystal's structure, and relaxing or resizing it with learned potentials"}, "values": {"filled_shells": {"Cu 3d": {"electrons_per_atom": 9.2, "centre_eV": -3.85, "lower_mark_eV": -6.2, "upper_mark_eV": -2.1}, "Cr 3d": {"electrons_per_atom": 3.9, "centre_eV": -4.71, "lower_mark_eV": -6.6, "upper_mark_eV": -1.1}, "O 2p": {"electrons_per_atom": 4.8, "centre_eV": -4.17, "lower_mark_eV": -6.5, "upper_mark_eV": -1.9}}, "shares_within_0.3_eV_of_the_valence_band_top_percent": {"Cr 3d": 46, "O 2p": 39, "Cu 3d": 9, "the rest": 6}, "shares_within_0.3_eV_of_the_conduction_band_bottom_percent": {"Cu 3d": 34, "Cr 3d": 30, "O 2p": 29, "the rest": 7}, "shares_of_the_highest_filled_state_percent": {"Cr 3d": 46, "O 2p": 42, "Cu 3d": 5, "the rest": 6}, "shares_of_the_lowest_empty_state_percent": {"Cu 3d": 46, "Cr 3d": 25, "O 2p": 22, "the rest": 7}}, "ground_state": {"method": "r²SCAN+U", "program": "our DFT code", "energy_above_hull_meV_per_atom": 62, "magnetic_order": "ferrimagnetic"}, "notes_on_the_results": {"notes": ["The remaining notes are on the crystal's structure and ground state.", "The electrons with a U may settle in several states, and this is the lowest that a search found in this cell."]}, "run_times": {"this_property": ["Our DFT code, r²SCAN+U single point with density of states (22 atoms, 6×6×6 k-mesh, 11×11×11 k-mesh for the density of states, spin-polarised): 3.7 min on 16 vCPUs (AMD EPYC)."]}}